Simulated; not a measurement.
{"formula": "La6NiIr2Pt", "space_group": "R3", "property": "plasma frequency and Fermi velocity", "method": {"name": "r²SCAN", "program": "The DFT code and BoltzTraP2 26.3.1", "known_error": "In our tests on 28 metals, its plasma frequencies missed the measured ones by 13% in the median and were mostly too high, most of all in the magnets Fe and FeSn, at 1.7 and 2.6 times the measured."}, "notes": ["BoltzTraP2 interpolated the bands from 980 irreducible k-points. The sums over the Fermi surface are at 300 K, without spin–orbit coupling. The plasma frequency is Drude's, unscreened. All electrons are taken to have one mean free path λ, which isn't calculated. Correlations that make electrons heavier are left out."], "values": {"plasma_frequency_eV": 2.29, "rms_fermi_velocity_1e5_m_per_s": 2.92, "resistivity_times_mean_free_path_1e-16_ohm_m2": 30.5, "lowest_plasma_frequency_eV": 2.26, "highest_plasma_frequency_eV": 2.34, "resistivity_times_mean_free_path_along_best_axis_1e-16_ohm_m2": 28.6, "resistivity_times_mean_free_path_along_worst_axis_1e-16_ohm_m2": 31.5}, "structure": {"cell": {"a": 7.211, "c": 19.947}, "sites": [["La", "9b", 0.0007, 0.3423, 0], ["La", "9b", 0.0089, 0.6702, 0.5011], ["Ni", "3a", 0, 0, 0.5762], ["Ir", "3a", 0, 0, 0.4204], ["Ir", "3a", 0, 0, 0.9219], ["Pt", "3a", 0, 0, 0.0816]], "relaxed_in": "r²SCAN", "starting_structure": "a calculated one from the Alexandria database"}, "ground_state": {"method": "r²SCAN", "program": "dft", "energy_above_hull_meV_per_atom": 55, "magnetic_order": "none"}, "notes_on_the_results": {"notes": ["The plasma frequency is 2.26 eV in the ab plane and 2.34 along c, with a root mean square of 2.29. On their own k-mesh, these sums have 0.70 states per eV and atom at the Fermi level.", "The resistivity times λ is 31.5 × 10⁻¹⁶ Ω m² in the ab plane and 28.6 along c, with a harmonic mean of 30.5."]}, "run_times": {"this_property": ["r²SCAN single point with band energies, 7 runs (10 atoms, 196 k-points): from 19 s (bands at 56 k-points) to 97 s (bands at 980 k-points) on 16 vCPUs (AMD EPYC), summing to 6.7 min.", "BoltzTraP2, band interpolation and Boltzmann transport, 4 runs (10 atoms): from 3 s (6 bands, 56 irreducible k-points) to 6 s (7 bands, 980 irreducible k-points) on 4 vCPUs (AMD EPYC), summing to 17 s.", "Together these used 1.8 vCPU-hours."]}}